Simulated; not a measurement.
{"formula": "SrSeO3", "space_group": "P2_1/c", "property": "point defect", "of": {"defect": "F on O's site", "site": ["O", "4e", 0.0966, 0.6584, 0.5973]}, "method": {"name": "DD-RSH-CAM supercell at one k-point, with the atoms held where r²SCAN+rVV10 left them after a search in PBEsol, and corrected for its size", "program": "VASP 6.6.1, with our DFT code for the band gap and the permittivities, and pydefect 0.10.1 for the correction", "known_error": "Seventeen donors' levels were 0.19 eV from measured ones on average, but the six deeper than 0.1 eV were 0.4 off and the worst 1.7."}, "notes": ["Charges from +1 to −3 were calculated, in a supercell of 80 atoms whose images lie 11.4 Å apart. There, at one mean-value k-point, away from Γ, VASP relaxed 20 defect structures with PBEsol, and then, with r²SCAN+rVV10, the best at each charge that the defect held. A relaxation stops, often at its first step in the second functional, once it is predicted to gain under 4 meV more in the first or 8 meV in the second, and that gain is counted. One that runs out of steps may have up to 50 meV left. The size correction (after Kumagai and Oba) uses a static permittivity of 9.1 to 16.7 by axis. Of three sites it is on the one that is lowest at a charge of +1, by 0.20 and 0.28 eV in PBEsol. Its other charges were started only there, and on another site its levels may differ.", "A charge more negative than −1 would be unusual for this defect, and isn't counted. Its last electrons may be trapped on the host's atoms beside it.", "Only the nearest neighbours are listed, so longer bonds may be left out.", "In our tests on nine oxides of Zn, Cd or main-group metals, DD-RSH-CAM's gap was always wider than the measured one, by 0.7 eV on average. So this gap may be too wide, and levels may lie nearer one edge or both than is given.", "The remaining notes are on the crystal's structure and ground state.", "The gap in r²SCAN+rVV10 is typically 20 to 30% too narrow, by our tests."], "caution": "Some of these results are doubtful; see the notes after them.", "structure": {"cell": {"a": 5.706, "b": 6.486, "c": 8.132, "beta": 95.38}, "sites": [["Sr", "4e", 0.1454, 0.215, 0.1746], ["Se", "4e", 0.3424, 0.6927, 0.0823], ["O", "4e", 0.0966, 0.6584, 0.5973], ["O", "4e", 0.3539, -0.0628, 0.7657], ["O", "4e", 0.2296, 0.5087, 0.9479]], "relaxed_in": "r²SCAN+rVV10", "starting_structure": "a calculated one from the Alexandria database"}, "values": {"host_band_gap_eV": 7.61, "stable_charges": [1, 0, -1], "further_charges_may_be_stable": true, "transition_levels": [{"charges": "+1/0", "above_valence_band_eV": 3.24, "below_conduction_band_eV": 4.38}, {"charges": "0/-1", "above_valence_band_eV": 4.2, "below_conduction_band_eV": 3.42}]}, "ground_state": {"method": "r²SCAN+rVV10", "program": "our DFT code", "energy_above_hull_meV_per_atom": 71, "magnetic_order": "none"}, "notes_on_the_results": {"notes": ["VASP then ran DD-RSH-CAM on six of the defect's structures and on the perfect cell, with the atoms held. Those are the states that were stable in r²SCAN or might become so, and the hybrid hasn't tested any other charge. The valence-band top is the perfect cell's highest level, moved by r²SCAN's step from its k-point to the true top, and the gap of 7.6 eV is DD-RSH-CAM's by our DFT code. DD-RSH-CAM's share of exact exchange falls from 100% at short range to 30% at long range, which is the inverse of the crystal's electronic permittivity, and is half way between at 0.3 Å.", "The study in r²SCAN has these doubts. At a charge of 0 the electron is loosely trapped. In our tests such ones came out up to 1.1 eV deeper than in HSE06, so that charge's energy and levels aren't settled. At a charge of −3, but for the move of the conduction-band bottom to HSE06's, electrons are bound hardly more deeply than in the perfect crystal, if at all, and may lie on the host. So that charge isn't counted. That charge may be the lowest in mid-gap, so the energy there isn't settled. Whether a charge more negative than −1 is stable isn't known, since that turns on an energy that this method can't give. The hybrid ran only on its structures, so a level beside a charge of −3 isn't settled here either.", "As the Fermi level rises through the gap, the defect's charge seems to go from +1 to 0, then −1, then −3. (+1/0) lies 3.24 eV above the valence-band top and 4.38 eV below the conduction-band bottom. (0/−1) lies 4.20 eV above the valence-band top and 3.42 eV below the conduction-band bottom. (−1/−3) isn't settled, and came out 5.10 eV above the valence-band top and 2.51 eV below the conduction-band bottom. It takes more than one electron at once (negative U), and there the charge −2 lies 0.88 eV higher.", "Counting from the valence-band top, the study from r²SCAN+rVV10's energies, in HSE06's gap of 5.9 eV, has (+1/0) at 2.00 eV; (0/−1) unsettled at 3.35 eV; (−1/−3) at 3.92 eV. That puts (+1/0) 3.89 eV and (−1/−3) 1.97 eV below HSE06's conduction-band bottom. That study's energy at a charge of 0 isn't plain r²SCAN's, whose self-interaction tends to spread a carrier. The trapped electron's energy is taken from its orbital, as calculated in the same structure without that carrier. Not all of that study's levels are settled.", "At a charge of +1, it has 1 Se at 2.26 Å, 3 Sr at 2.46 to 2.50 Å and 1 O at 2.71 Å, where O had 1 Se at 1.72 Å, 3 Sr at 2.51 to 2.55 Å and 1 O at 2.76 Å. At a charge of 0, with one unpaired electron and 56% of the atoms' spin on one Se, it has 3 Sr at 2.32 to 2.42 Å, 1 Se at 2.65 Å and 2 O at 2.66 to 2.73 Å, where O had 1 Se at 1.72 Å, 3 Sr at 2.51 to 2.55 Å and 1 O at 2.76 Å, and lies 0.8 Å off the site, and one O atom has moved 1.3 Å towards the defect's site. At a charge of −1, it has 3 Sr at 2.28 to 2.40 Å and 2 O at 2.63 to 2.67 Å, where O had 1 Se at 1.72 Å, 3 Sr at 2.51 to 2.55 Å and 1 O at 2.76 Å (of which 1 Se is now 2.95 Å away), and lies 1.1 Å off the site. At a charge of −3, it has 3 Sr at 2.29 to 2.40 Å and 2 O at 2.56 to 2.62 Å, where O had 1 Se at 1.72 Å, 3 Sr at 2.51 to 2.55 Å and 1 O at 2.76 Å (of which 1 Se is now 3.03 Å away), and lies 1.5 Å off the site, and one O atom has moved 1.5 Å away from the defect's site.", "At a charge of 0, DD-RSH-CAM leaves a force of 2.6 eV/Å, net of any in the perfect cell, on an atom, so that state might gain up to some tenths of an eV by relaxing. With self-interaction taken out, the study in r²SCAN traps an electron 3.89 eV from the conduction-band bottom, at a charge of 0. Methods can differ by half an eV or more on such a carrier, even on one structure.", "At a charge of −3 at least one starting structure didn't settle, or rearranged the whole cell, and is left out.", "The remaining notes are on the crystal's structure and ground state.", "The crystal's relaxation moved far from the starting structure.", "The crystal's strongest bonds, judged by their lengths, formed layers before its relaxation, and now form a three-dimensional network.", "The crystal lies 71 meV per atom above another structure of this formula, a measured one (COD 2213989) in space group P2_1/m."]}, "run_times": {"this_property": ["Our DFT code, r²SCAN DFPT permittivity and Born charges with their ground state (20 atoms, 36 k-points, further k-points of its own for the field's response): 15 s on 16 vCPUs (Intel Xeon).", "Our DFT code, RPA@r²SCAN dielectric matrix at one q-point with its ground state (20 atoms, 2 k-points, 1,250 empty bands, 150 eV screening cutoff): 36 s on 16 vCPUs (Intel Xeon).", "Our DFT code, DD-RSH-CAM single point (20 atoms, 24 k-points): 51 s on 16 vCPUs (Intel Xeon).", "Our DFT code, DD-RSH-CAM's screened stand-in single point with band energies (20 atoms, 24 k-points, bands at 1 k-point): 74 s on 16 vCPUs (Intel Xeon).", "Our DFT code, r²SCAN single point (20 atoms, 36 k-points): 25 s on 4 vCPUs (Intel Xeon).", "Our DFT code, r²SCAN single point (20 atoms, 126 k-points): 17 s on 16 vCPUs (Intel Xeon).", "Our DFT code, r²SCAN single point with band energies (20 atoms, 36 k-points, bands at 94 k-points): 16 s on 16 vCPUs (Intel Xeon).", "Our DFT code, r²SCAN single point with band energies, 2 runs (20 atoms): 23 s (60 k-points, bands at 4 k-points) and 28 s (36 k-points, bands at 10 k-points) on 4 vCPUs (Intel Xeon).", "Our DFT code, HSE06 single point (20 atoms, 24 k-points): 51 s on 16 vCPUs (Intel Xeon).", "Our DFT code, r²SCAN DFPT Γ-point phonons, permittivity and Born charges with their ground state (20 atoms, 36 k-points, further k-points of its own for the field's response): 45 s on 16 vCPUs (Intel Xeon).", "pydefect, finite-size charge corrections, 31 runs: 1 to 3 s each on 4 vCPUs, summing to 63 s.", "Its runs, timed or not, include those on the perfect crystal, and the semilocal search for the defect's structures."]}}